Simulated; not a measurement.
{"formula": "KNO3", "space_group": "Pnma", "property": "relaxed structure and formation energy", "method": {"name": "r²SCAN", "program": "dft", "known_error": "On oxides and halides in our tests, it missed measured formation enthalpies by 0.07 eV per atom and volumes by 1% on average. Its competing phases and elements may have used one too. Put on one zero, their energies agreed within 0.13 meV per atom in nine of ten, but about one magnetic run in fifty ended in another state."}, "notes": ["A learned potential took the relaxation's first steps, and DFT finished it. No distortion of lower symmetry was looked for, except any that an order of spins or orbitals brings, so the crystal may be unstable against one.", "The hull is built from a list of measured and predicted phases of these elements, in the same method. Most of those were relaxed by a learned potential and then loosely by DFT, which in a few left the potential's cell as it was.", "A label such as O1 counts that element's sites, in the structure's order.", "The formation energy is relative to bcc K, N₂ molecules and O₂ molecules.", "The gap in r²SCAN is typically 20 to 30% too narrow, by our tests."], "values": {"formation_energy_eV_per_atom": -1.059, "energy_above_hull_meV_per_atom": 0, "cohesive_energy_eV_per_atom": 3.89, "band_gap_eV": 3.51, "gap_is_direct": true, "least_direct_gap_eV": 3.51, "density_g_per_cm3": 2.16, "volume_Å3_per_atom": 15.52, "magnetic_order": "none", "dimensions_of_bonding": 3, "is_polar": false, "nearest_neighbours_Å": {"N–O": 1.25, "K–O": 2.81}, "neighbours": {"K": "9 O at 2.81 to 2.90 Å", "N": "3 O at 1.25 Å", "O1": "1 N at 1.25 Å and 3 K (1 at 2.81 and 2 at 2.90 Å)", "O2": "1 N at 1.25 Å and 3 K (1 at 2.82, 1 at 2.86 and 1 at 2.87 Å)"}, "lowest_mixture_of_other_formulas": [{"formula": "K2(NO2)(NO3)", "space_group": "P1", "share_of_atoms": 0.9, "formation_energy_eV_per_atom": -1.013, "structure_is_from": "Alexandria"}, {"formula": "O2", "space_group": "C2/m", "share_of_atoms": 0.1, "formation_energy_eV_per_atom": -0.028, "structure_is_from": "the Materials Project"}], "energy_above_that_mixture_meV_per_atom": -144}, "measured": ["Measured at 298 K: a = 6.431 Å, b = 5.414 Å and c = 9.166 Å (Nimmo and Lucas, Journal of Physics C Solid State Physics, 1973; COD 9012754). The relaxed volume is 2.7% smaller. In the measured cell, the relaxed fractional coordinates put every atom within 0.05 Å of its measured place.", "The measured enthalpy of formation is −1.025 eV per atom, at 298 K, from a table of recommended values, taken here to be of the form with space group Pnma (assessed by Wagman et al., NBS Technical Note 270-8, 1981).", "The measured heat capacity is 19.28 J/(K·mol of atoms), at 298.15 K, from a thermochemical table (quoted by the CRC Handbook of Chemistry and Physics, 2000).", "The measured standard entropy is 26.62 J/(K·mol of atoms), at 298.15 K (assessed by Robie and Hemingway, U.S. Geological Survey Bulletin 2131, 1995).", "The measured static permittivity is 4.37, at 293 K (quoted by Young and Frederikse, Journal of Physical and Chemical Reference Data, 1973).", "The measured elastic constants include C₁₁ = 20.4 GPa, C₁₂ = 11 GPa, C₁₃ = 11.1 GPa, C₃₃ = 29.9 GPa, C₄₄ = 8.35 GPa and C₆₆ = 5.43 GPa, by ultrasonic pulse echo, on a single crystal (quoted by Yedukondalu and Vaitheeswaran, arXiv:1609.00473, 2016). In this crystal's measurements the axes have been renamed where needed, so that they should be the calculated cell's. The papers may name them otherwise.", "A measured enthalpy of formation is usually for about 298 K, and from the elements in their standard states. It includes zero-point motion and the heat that the compound and its elements take up from 0 K, which a calculated formation energy leaves out.", "Measured: cohesive energy 1804.1 kJ/mol (enthalpy of atomisation at 298 K).", "Measured: cohesive energy 1804.1 kJ/mol, or 3.7396 eV per atom (298 K).", "Measured: density 2.1 g/cm³ (298 K).", "Measured: density 2.109 g/cm³ (specific gravity).", "Measured: density 2.09 g/cm³ (niter).", "Measured: formation enthalpy -494.5 kJ/mol (niter, 298 K).", "Measured: formation enthalpy -117.76 kcal/mol (niter, 298 K).", "Measured: formation enthalpy -119 kcal/mol, or -1.032 eV/atom (prismatic).", "Measured: volume 15.96 Å³/atom (298 K, diffraction)."], "structure": {"cell": {"a": 6.226, "b": 5.421, "c": 9.198}, "sites": [["K", "4c", 0.2457, 0.25, 0.0836], ["N", "4c", 0.0915, 0.25, 0.7462], ["O", "4c", 0.095, 0.25, 0.6099], ["O", "8d", 0.0917, 0.0496, 0.8144]], "relaxed_in": "r²SCAN", "before_relaxation": {"source": "a measured one from the Crystallography Open Database", "space_group": "Pnma", "cell": {"a": 6.431, "b": 5.414, "c": 9.166}, "sites": [["K", "4c", 0.2432, 0.25, 0.0834], ["N", "4c", 0.0848, 0.25, 0.7452], ["O", "4c", 0.0893, 0.25, 0.6098], ["O", "8d", 0.0849, 0.0508, 0.8134]]}}, "notes_on_the_results": {"notes": ["Another structure of this formula, a measured one (COD 2104621) in space group R3m, lies 3 meV per atom above the crystal, which counts as a tie, and its volume is about 2% smaller.", "The relaxed crystal is itself among the listed phases, one from the Materials Project, and the Materials Project or the COD lists a sample in its space group.", "No moments survive from a start with parallel spins.", "The band gap is direct, at Γ."]}, "run_times": {"relaxation_and_ground_state": ["r²SCAN single point, 2 runs (20 atoms): 9 s (36 k-points, spin-polarised) and 9 s (120 k-points) on 4 vCPUs (AMD EPYC).", "r²SCAN relaxation (20 atoms, 36 k-points, 7 steps): 6 s on 16 vCPUs (AMD EPYC).", "r²SCAN single point with band energies (20 atoms, 36 k-points, bands at 73 k-points): 6 s on 16 vCPUs (AMD EPYC).", "r²SCAN single point with band energies (20 atoms, 36 k-points, bands at 11 k-points): 5 s on 4 vCPUs (AMD EPYC).", "Together these used 4.7 vCPU-minutes."]}}